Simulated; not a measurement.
{"material": "Ge₀.₉₀₆₂₅Sn₀.₀₉₃₇₅/Si₀.₅Ge₀.₃₇₅Sn₀.₁₂₅ on Ge(001)", "family": "junctions of silicon, germanium and tin", "design": {"substrate": "Ge", "face": "001", "first": "Ge0.90625Sn0.09375", "second": "Si0.5Ge0.375Sn0.125"}, "junction": "Ge₀.₉₀₆₂₅Sn₀.₀₉₃₇₅/Si₀.₅Ge₀.₃₇₅Sn₀.₁₂₅ on Ge(001)", "substrate": "Ge", "face": "001", "method": "VASP. Each layer is strained to the substrate's lattice and relaxed in r²SCAN+rVV10. Its band edges are HSE06's, plus the shift that spin–orbit coupling gives the valence edge in r²SCAN. A superlattice of the two, relaxed in r²SCAN, lines them up. An alloy's conduction edge is the centre of its lowest unfolded valley. Its valence edge comes from the centre of its cell's three top levels, split again by the standard three-band formula, with its parents' calculated splitting under this strain and the cell's own strength of spin–orbit coupling.", "check_against_measurements": {"summary": "Against 19 measured junctions on (001), the barrier for holes missed by 0.10 eV on average, which passed narrowly. Most were measured by only one laboratory each, 17 have pure silicon as one side, and only three differ in tin, by up to 10%. The four barriers for electrons all join silicon to alloys with at most 35% germanium, so those in germanium-rich or tin alloys are unchecked, as are junctions of germanium with its tin alloys, the (110) face and the gaps.", "properties": {"barrier for holes": {"bar": "met", "least_change_taken_as_resolved": "0.2 eV"}, "barrier for electrons": {"bar": "missed, with only four measured junctions against the six needed, though those were 0.05 eV off on average", "least_change_taken_as_resolved": "0.2 eV"}}}, "limits": "The atoms are at rest and the interfaces abrupt. Each layer is taken as coherent and uniform, whether or not it could be grown so. This method's gaps are mostly too small, by up to about 0.3 eV in cubic III–V compounds, 0.5 in cubic II–VI ones and 0.9 in ZnO, so it can close a narrow gap that is really open. Against the centre of the top levels in cells of 256 atoms, in r²SCAN without spin–orbit coupling, an alloy's valence edge was mostly within 0.04 eV, but up to 0.12 too low in alloys of very unlike anions, whose highest, partly localised level lay up to 0.18 above it. The small cell also mixes the valleys, so the conduction edge can lie 0.3 eV above the cell's lowest level, and is then uncertain by about 0.1.", "definition": "A barrier is the step in energy that a carrier meets in passing from the first layer into the second, as the mean of the superlattice's two interfaces. For electrons it is the second layer's conduction edge less the first's, and for holes the first layer's valence edge less the second's.", "barriers_eV": {"HSE06": {"electrons": -0.1, "holes": 0.421}, "HSE06 with spin–orbit coupling": {"electrons": -0.1, "holes": 0.454}}, "alignment_as_calculated": "of type II, with electrons in the second layer and holes in the first, whose edges lie 0.36 eV apart, though its smaller barrier is near enough to zero for the method's error to change the type", "first_layer": {"material": "Ge0.90625Sn0.09375", "cell": "one special quasirandom structure of 32 atoms", "unstrained_a_by_Vegards_law_A": 5.733, "mean_strain_in_plane_percent": -1.45, "strain_along_growth_axis_percent": 1.27, "mean_tensile_stress_in_plane_GPa": -2.1, "mean_bond_lengths_A": {"Ge–Ge": 2.448, "Ge–Sn": 2.568, "Sn–Sn": 2.7}, "band_gap_eV": {"HSE06": 0.573, "HSE06 with spin–orbit coupling": 0.459}, "HSE06_valleys_above_conduction_edge_eV": {"L": [0.03, 0.0, 0.01, 0.01], "Γ": [0.01], "Δ": [0.21, 0.21, 0.43], "X": [0.38, 0.34, 0.55]}, "splitting_of_top_two_valence_bands_from_its_parents_under_this_strain_eV": 0.112, "small_cells_own_highest_level_above_the_valence_edge_eV": 0.022, "structure_before_relaxing": {"cell_A": [[7.99, 0.0, 0.0], [0.0, 7.99, 0.0], [0.0, 0.0, 11.624]], "symbols": ["Ge", "Ge", "Ge", "Ge", "Ge", "Ge", "Ge", "Ge", "Ge", "Ge", "Ge", "Ge", "Ge", "Ge", "Ge", "Ge", "Ge", "Ge", "Ge", "Ge", "Ge", "Ge", "Sn", "Ge", "Ge", "Ge", "Ge", "Ge", "Ge", "Sn", "Ge", "Sn"], "positions_A": [[0.0, 0.0, 0.727], [1.998, 0.0, 2.18], [1.998, 1.998, 3.633], [0.0, 1.998, 5.086], [0.0, 0.0, 6.539], [1.998, 0.0, 7.992], [1.998, 1.998, 9.445], [0.0, 1.998, 10.898], [0.0, 3.995, 0.727], [1.998, 3.995, 2.18], [1.998, 5.993, 3.633], [0.0, 5.993, 5.086], [0.0, 3.995, 6.539], [1.998, 3.995, 7.992], [1.998, 5.993, 9.445], [0.0, 5.993, 10.898], [3.995, 0.0, 0.727], [5.993, 0.0, 2.18], [5.993, 1.998, 3.633], [3.995, 1.998, 5.086], [3.995, 0.0, 6.539], [5.993, 0.0, 7.992], [5.993, 1.998, 9.445], [3.995, 1.998, 10.898], [3.995, 3.995, 0.727], [5.993, 3.995, 2.18], [5.993, 5.993, 3.633], [3.995, 5.993, 5.086], [3.995, 3.995, 6.539], [5.993, 3.995, 7.992], [5.993, 5.993, 9.445], [3.995, 5.993, 10.898]]}, "structure_after_relaxing": {"cell_A": [[7.99, 0.0, 0.0], [0.0, 7.99, 0.0], [0.0, 0.0, 11.611]], "symbols": ["Ge", "Ge", "Ge", "Ge", "Ge", "Ge", "Ge", "Ge", "Ge", "Ge", "Ge", "Ge", "Ge", "Ge", "Ge", "Ge", "Ge", "Ge", "Ge", "Ge", "Ge", "Ge", "Sn", "Ge", "Ge", "Ge", "Ge", "Ge", "Ge", "Sn", "Ge", "Sn"], "positions_A": [[0.034, -0.014, 0.767], [1.982, -0.003, 2.222], [1.981, 1.98, 3.624], [0.018, 1.978, 5.052], [0.019, 0.001, 6.487], [1.981, 0.016, 7.964], [1.992, 1.996, 9.448], [0.098, 1.989, 10.991], [0.018, 4.016, 0.749], [1.982, 3.998, 2.224], [1.996, 6.009, 3.609], [0.031, 6.006, 5.037], [0.1, 3.988, 6.407], [1.977, 3.974, 7.952], [1.918, 5.988, 9.347], [0.026, 6.012, 10.893], [3.966, 0.062, 0.85], [6.01, 0.014, 2.203], [6.01, 1.996, 3.65], [3.977, 1.978, 5.053], [3.978, -0.017, 6.511], [6.011, -0.051, 7.885], [5.983, 1.92, 9.528], [3.885, 1.984, 11.004], [3.98, 3.933, 0.831], [6.01, 3.98, 2.203], [5.993, 5.992, 3.631], [3.962, 6.007, 5.036], [3.887, 4.004, 6.428], [6.003, 4.058, 7.879], [6.089, 6.085, 9.421], [3.986, 6.006, 10.897]]}}, "second_layer": {"material": "Si0.5Ge0.375Sn0.125", "cell": "one special quasirandom structure of 32 atoms", "unstrained_a_by_Vegards_law_A": 5.651, "mean_strain_in_plane_percent": -0.02, "strain_along_growth_axis_percent": -0.22, "mean_tensile_stress_in_plane_GPa": 0.1, "mean_bond_lengths_A": {"Ge–Ge": 2.463, "Ge–Sn": 2.59, "Si–Ge": 2.409, "Si–Si": 2.379, "Si–Sn": 2.543, "Sn–Sn": 2.714}, "band_gap_eV": {"HSE06": 0.894, "HSE06 with spin–orbit coupling": 0.813}, "HSE06_valleys_above_conduction_edge_eV": {"Δ": [0.13, 0.11, 0.0], "X": [0.19, 0.17, 0.06], "L": [0.39, 0.36, 0.38, 0.37], "Γ": [1.08]}, "splitting_of_top_two_valence_bands_from_its_parents_under_this_strain_eV": 0.002, "small_cells_own_highest_level_above_the_valence_edge_eV": 0.036, "structure_before_relaxing": {"cell_A": [[7.99, 0.0, 0.0], [0.0, 7.99, 0.0], [0.0, 0.0, 11.304]], "symbols": ["Ge", "Sn", "Ge", "Si", "Si", "Si", "Ge", "Si", "Ge", "Ge", "Si", "Si", "Si", "Ge", "Ge", "Si", "Ge", "Si", "Si", "Ge", "Si", "Si", "Ge", "Ge", "Si", "Ge", "Sn", "Sn", "Si", "Si", "Si", "Sn"], "positions_A": [[0.0, 0.0, 0.706], [1.998, 0.0, 2.119], [1.998, 1.998, 3.532], [0.0, 1.998, 4.945], [0.0, 0.0, 6.358], [1.998, 0.0, 7.771], [1.998, 1.998, 9.184], [0.0, 1.998, 10.597], [0.0, 3.995, 0.706], [1.998, 3.995, 2.119], [1.998, 5.993, 3.532], [0.0, 5.993, 4.945], [0.0, 3.995, 6.358], [1.998, 3.995, 7.771], [1.998, 5.993, 9.184], [0.0, 5.993, 10.597], [3.995, 0.0, 0.706], [5.993, 0.0, 2.119], [5.993, 1.998, 3.532], [3.995, 1.998, 4.945], [3.995, 0.0, 6.358], [5.993, 0.0, 7.771], [5.993, 1.998, 9.184], [3.995, 1.998, 10.597], [3.995, 3.995, 0.706], [5.993, 3.995, 2.119], [5.993, 5.993, 3.532], [3.995, 5.993, 4.945], [3.995, 3.995, 6.358], [5.993, 3.995, 7.771], [5.993, 5.993, 9.184], [3.995, 5.993, 10.597]]}, "structure_after_relaxing": {"cell_A": [[7.99, 0.0, 0.0], [0.0, 7.99, 0.0], [0.0, 0.0, 11.277]], "symbols": ["Ge", "Sn", "Ge", "Si", "Si", "Si", "Ge", "Si", "Ge", "Ge", "Si", "Si", "Si", "Ge", "Ge", "Si", "Ge", "Si", "Si", "Ge", "Si", "Si", "Ge", "Ge", "Si", "Ge", "Sn", "Sn", "Si", "Si", "Si", "Sn"], "positions_A": [[-0.1, 0.028, 0.549], [1.946, -0.006, 2.146], [1.961, 2.076, 3.677], [-0.043, 2.008, 4.992], [0.014, 0.026, 6.341], [1.965, 0.051, 7.731], [1.953, 1.97, 9.166], [-0.006, 2.006, 10.507], [0.001, 3.968, 0.605], [1.966, 3.975, 2.133], [1.868, 5.885, 3.578], [0.071, 5.974, 5.058], [-0.034, 3.966, 6.338], [1.961, 3.946, 7.726], [1.893, 6.024, 9.071], [-0.053, 5.988, 10.489], [4.099, 0.111, 0.723], [6.049, 0.153, 2.06], [6.05, 1.975, 3.556], [4.057, 2.004, 5.001], [3.994, 0.101, 6.488], [6.035, 0.006, 7.734], [6.036, 2.021, 9.121], [3.993, 2.037, 10.54], [3.975, 3.896, 0.773], [6.004, 3.848, 2.052], [6.097, 6.02, 3.449], [3.911, 5.988, 5.058], [4.038, 3.897, 6.479], [6.038, 3.996, 7.73], [6.102, 5.98, 9.02], [4.045, 5.966, 10.544]]}}, "superlattice_before_relaxing": {"cell_A": [[7.99, 0.0, 0.0], [0.0, 7.99, 0.0], [0.0, 0.0, 34.333]], "symbols": ["Ge", "Ge", "Ge", "Ge", "Ge", "Ge", "Ge", "Ge", "Ge", "Ge", "Ge", "Ge", "Ge", "Ge", "Ge", "Ge", "Ge", "Ge", "Ge", "Ge", "Ge", "Ge", "Sn", "Ge", "Ge", "Ge", "Ge", "Ge", "Ge", "Sn", "Ge", "Sn", "Ge", "Ge", "Ge", "Ge", "Ge", "Ge", "Ge", "Ge", "Ge", "Ge", "Ge", "Ge", "Ge", "Ge", "Ge", "Ge", "Ge", "Sn", "Ge", "Si", "Si", "Si", "Ge", "Si", "Ge", "Ge", "Si", "Si", "Si", "Ge", "Ge", "Si", "Ge", "Si", "Si", "Ge", "Si", "Si", "Ge", "Ge", "Si", "Ge", "Sn", "Sn", "Si", "Si", "Si", "Sn", "Ge", "Sn", "Ge", "Si", "Ge", "Ge", "Si", "Si", "Ge", "Si", "Si", "Ge", "Si", "Ge", "Sn", "Sn"], "positions_A": [[0.034, 7.976, 0.767], [1.982, 7.987, 2.222], [1.981, 1.98, 3.624], [0.018, 1.978, 5.052], [0.019, 0.001, 6.487], [1.981, 0.016, 7.964], [1.992, 1.996, 9.448], [0.098, 1.989, 10.991], [0.018, 4.016, 0.749], [1.982, 3.998, 2.224], [1.996, 6.009, 3.609], [0.031, 6.006, 5.037], [0.1, 3.988, 6.407], [1.977, 3.974, 7.952], [1.918, 5.988, 9.347], [0.026, 6.012, 10.893], [3.966, 0.062, 0.85], [6.01, 0.014, 2.203], [6.01, 1.996, 3.65], [3.977, 1.978, 5.053], [3.978, 7.974, 6.511], [6.011, 7.939, 7.885], [5.983, 1.92, 9.528], [3.885, 1.984, 11.004], [3.98, 3.933, 0.831], [6.01, 3.98, 2.203], [5.993, 5.992, 3.631], [3.962, 6.007, 5.036], [3.887, 4.004, 6.428], [6.003, 4.058, 7.879], [6.089, 6.085, 9.421], [3.986, 6.006, 10.897], [0.034, 7.976, 12.378], [1.982, 7.987, 13.833], [1.981, 1.98, 15.235], [0.018, 1.978, 16.663], [0.018, 4.016, 12.36], [1.982, 3.998, 13.836], [1.996, 6.009, 15.22], [0.031, 6.006, 16.648], [3.966, 0.062, 12.461], [6.01, 0.014, 13.814], [6.01, 1.996, 15.261], [3.977, 1.978, 16.664], [3.98, 3.933, 12.442], [6.01, 3.98, 13.815], [5.993, 5.992, 15.242], [3.962, 6.007, 16.647], [7.89, 0.028, 17.966], [1.946, 7.985, 19.563], [1.961, 2.076, 21.094], [7.948, 2.008, 22.408], [0.014, 0.026, 23.758], [1.965, 0.051, 25.148], [1.953, 1.97, 26.583], [7.985, 2.006, 27.924], [0.001, 3.968, 18.022], [1.966, 3.975, 19.55], [1.868, 5.885, 20.995], [0.071, 5.974, 22.475], [7.956, 3.966, 23.755], [1.961, 3.946, 25.143], [1.893, 6.024, 26.488], [7.938, 5.988, 27.906], [4.099, 0.111, 18.14], [6.049, 0.153, 19.477], [6.05, 1.975, 20.973], [4.057, 2.004, 22.418], [3.994, 0.101, 23.904], [6.035, 0.006, 25.151], [6.036, 2.021, 26.538], [3.993, 2.037, 27.957], [3.975, 3.896, 18.189], [6.004, 3.848, 19.469], [6.097, 6.02, 20.866], [3.911, 5.988, 22.475], [4.038, 3.897, 23.896], [6.038, 3.996, 25.147], [6.102, 5.98, 26.437], [4.045, 5.966, 27.961], [7.89, 0.028, 29.243], [1.946, 7.985, 30.84], [1.961, 2.076, 32.371], [7.948, 2.008, 33.686], [0.001, 3.968, 29.299], [1.966, 3.975, 30.827], [1.868, 5.885, 32.272], [0.071, 5.974, 33.752], [4.099, 0.111, 29.417], [6.049, 0.153, 30.754], [6.05, 1.975, 32.25], [4.057, 2.004, 33.695], [3.975, 3.896, 29.467], [6.004, 3.848, 30.746], [6.097, 6.02, 32.143], [3.911, 5.988, 33.752]]}, "superlattice_after_relaxing": {"cell_A": [[7.99, 0.0, 0.0], [0.0, 7.99, 0.0], [0.0, 0.0, 34.333]], "symbols": ["Ge", "Ge", "Ge", "Ge", "Ge", "Ge", "Ge", "Ge", "Ge", "Ge", "Ge", "Ge", "Ge", "Ge", "Ge", "Ge", "Ge", "Ge", "Ge", "Ge", "Ge", "Ge", "Sn", "Ge", "Ge", "Ge", "Ge", "Ge", "Ge", "Sn", "Ge", "Sn", "Ge", "Ge", "Ge", "Ge", "Ge", "Ge", "Ge", "Ge", "Ge", "Ge", "Ge", "Ge", "Ge", "Ge", "Ge", "Ge", "Ge", "Sn", "Ge", "Si", "Si", "Si", "Ge", "Si", "Ge", "Ge", "Si", "Si", "Si", "Ge", "Ge", "Si", "Ge", "Si", "Si", "Ge", "Si", "Si", "Ge", "Ge", "Si", "Ge", "Sn", "Sn", "Si", "Si", "Si", "Sn", "Ge", "Sn", "Ge", "Si", "Ge", "Ge", "Si", "Si", "Ge", "Si", "Si", "Ge", "Si", "Ge", "Sn", "Sn"], "positions_A": [[0.01, 7.996, 0.714], [1.982, 8.041, 2.173], [1.978, 1.963, 3.664], [0.016, 1.967, 5.082], [0.024, -0.01, 6.503], [1.981, 0.012, 7.975], [1.988, 1.989, 9.456], [0.106, 1.979, 11.013], [-0.016, 3.966, 0.783], [1.983, 3.932, 2.223], [1.999, 6.013, 3.541], [0.055, 6.011, 5.028], [0.103, 3.993, 6.412], [1.976, 3.973, 7.962], [1.915, 5.991, 9.354], [0.03, 6.022, 10.906], [4.004, 0.104, 0.829], [6.023, 0.001, 2.209], [6.017, 1.974, 3.676], [3.982, 1.967, 5.073], [3.973, 7.965, 6.523], [6.01, 7.934, 7.895], [5.98, 1.917, 9.548], [3.868, 1.976, 11.022], [4.025, 3.874, 0.886], [6.021, 3.975, 2.273], [5.998, 5.998, 3.66], [3.944, 6.012, 5.025], [3.885, 4.008, 6.432], [6.003, 4.063, 7.89], [6.09, 6.089, 9.438], [3.979, 6.015, 10.899], [0.041, 7.97, 12.422], [1.984, 7.967, 13.91], [1.984, 2.017, 15.24], [-0.0, 2.03, 16.623], [0.027, 4.025, 12.357], [1.979, 4.03, 13.854], [1.997, 5.985, 15.34], [-0.053, 5.977, 16.689], [3.946, 0.052, 12.49], [5.994, 0.02, 13.831], [5.994, 2.037, 15.234], [3.981, 2.056, 16.661], [3.959, 3.944, 12.433], [6.001, 3.983, 13.766], [5.979, 5.963, 15.211], [4.035, 5.953, 16.722], [7.89, 0.052, 18.014], [1.974, 7.98, 19.555], [1.99, 2.08, 21.076], [7.946, 2.009, 22.364], [0.014, 0.035, 23.737], [1.962, 0.054, 25.134], [1.953, 1.969, 26.572], [7.988, 2.003, 27.913], [-0.003, 3.959, 18.099], [1.997, 3.995, 19.549], [1.877, 5.893, 21.001], [0.071, 5.979, 22.464], [7.956, 3.963, 23.731], [1.958, 3.945, 25.131], [1.892, 6.027, 26.472], [7.94, 5.99, 27.889], [4.087, 0.035, 18.051], [6.008, 0.152, 19.453], [6.011, 1.975, 20.955], [4.056, 2.005, 22.431], [3.995, 0.103, 23.908], [6.041, 0.009, 25.138], [6.04, 2.019, 26.529], [3.995, 2.033, 27.947], [3.98, 3.979, 18.127], [5.969, 3.862, 19.473], [6.091, 6.033, 20.864], [3.915, 5.993, 22.483], [4.041, 3.9, 23.897], [6.045, 3.994, 25.136], [6.108, 5.982, 26.421], [4.048, 5.97, 27.945], [7.894, 0.024, 29.234], [1.945, 7.976, 30.838], [1.953, 2.079, 32.357], [7.947, 2.017, 33.686], [0.006, 3.97, 29.275], [1.965, 3.973, 30.805], [1.87, 5.869, 32.265], [0.073, 5.949, 33.738], [4.104, 0.109, 29.417], [6.058, 0.149, 30.752], [6.063, 1.987, 32.23], [4.064, 2.013, 33.647], [3.977, 3.895, 29.448], [6.011, 3.849, 30.716], [6.1, 6.006, 32.132], [3.915, 5.961, 33.737]]}, "run_times": ["r²SCAN+rVV10 relaxation of a strained layer in VASP, 2 runs (32 atoms): 1,902 to 2,381 s each on 16 vCPUs (AMD EPYC).", "r²SCAN and HSE06 levels of a strained layer in VASP, 2 runs (32 atoms): 1,714 to 4,188 s each on 16 vCPUs (AMD EPYC).", "r²SCAN levels of a strained layer, without and with spin–orbit coupling, in VASP, 2 runs (32 atoms): 657 to 790 s each on 16 vCPUs (AMD EPYC).", "r²SCAN relaxation of the superlattice in VASP (96 atoms): 1,511 s on 60 vCPUs (AMD EPYC)."]}